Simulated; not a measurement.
{"formula": "SrAgP", "space_group": "P6_3/mmc", "property": "point defect", "of": {"defect": "Sr on Ag's site"}, "method": {"name": "HSE06 supercell at one k-point, with the atoms held where r²SCAN left them after a search in PBEsol, and corrected for its size", "program": "VASP 6.6.1, with our DFT code for the band gap and the permittivities, our DFT code for the step to the valence-band top, and pydefect 0.10.1 for the correction", "known_error": "This sort of defect wasn't checked systematically, but donors' levels deeper than 0.1 eV were 0.3 eV from measured ones on average, and anion vacancies' 0.5 eV. Any check of this hybrid's levels against measurement, here or in the notes, used r²SCAN's step from the supercell's highest filled level to the valence-band top. None was repeated with the hybrid's own step, which is used here. That step is calculated in our DFT code, and is taken to be the same in VASP."}, "notes": ["Charges from +1 to −1 were calculated, in a supercell of 48 atoms whose images lie 11.3 Å apart. There, at one mean-value k-point, away from Γ, VASP relaxed eleven defect structures with PBEsol, and then, with r²SCAN, the best at each charge that the defect held. A relaxation stops, often at its first step in the second functional, once it is predicted to gain under 4 meV more in the first or 8 meV in the second, and that gain is counted. One that runs out of steps may have up to 50 meV left. The size correction (after Kumagai and Oba) uses a static permittivity of 20 to 24 by axis.", "Only the nearest neighbours are listed, so longer bonds may be left out."], "caution": "Some of these results are doubtful; see the notes after them.", "values": {"host_band_gap_eV": 0.89, "stable_charges": [1, 0], "further_charges_may_be_stable": true, "transition_levels": [{"charges": "+1/0", "above_valence_band_eV": null, "below_conduction_band_eV": null}]}, "structure": {"cell": {"a": 4.407, "c": 8.321}, "sites": [["Sr", "2a", 0, 0, 0], ["Ag", "2c", "1/3", "2/3", 0.25], ["P", "2d", "1/3", "2/3", 0.75]], "relaxed_in": "r²SCAN", "starting_structure": "a measured one from the Crystallography Open Database"}, "ground_state": {"method": "r²SCAN", "program": "our DFT code", "energy_above_hull_meV_per_atom": 0, "magnetic_order": "none"}, "notes_on_the_results": {"notes": ["VASP then ran HSE06 on three of the defect's structures and on the perfect cell, with the atoms held. Those are the states that were stable in r²SCAN or might become so, and the hybrid hasn't tested any other charge. The valence-band top is the perfect cell's highest level, moved by HSE06's own step from its k-point to the true top, and the gap of 0.9 eV is HSE06's by our DFT code. The step from the perfect cell's highest filled level to the valence-band top is 0.59 eV, by two HSE06 runs in our DFT code on r²SCAN's structures: the perfect supercell at its one k-point, and the crystal's own cell on a k-mesh. Having only one k-point shifts that level, usually downwards through the exact exchange, and counting the step from it cancels that error.", "A carrier is widely spread in the hybrid. In so small a cell its exchange with itself and the size correction then make its level too deep, so that isn't settled.", "As the Fermi level rises through the gap, the defect's charge goes from +1 to 0. (+1/0) isn't settled, and came out 0.82 eV above the valence-band top and 0.07 eV below the conduction-band bottom. No negative state was found to be stable in the gap (though the crossing (0/−1) lies only 0.10 eV inside the conduction band).", "Counting from the valence-band top, the study from r²SCAN's energies, in the same gap, has (+1/0) shallow, under 0.01 eV from the conduction-band bottom by a hydrogen-like model.", "At a charge of +1, it has 4 P at 2.80 to 3.07 Å and 3 Sr at 3.20 Å, where Ag had 3 P at 2.54 Å and 3 Sr at 3.29 Å, and lies 0.8 Å off the site. At a charge of 0, with one unpaired electron and 45% of the atoms' spin on six Sr and one Ag, it has 4 P at 2.84 to 3.09 Å and 3 Sr at 3.17 to 3.20 Å, where Ag had 3 P at 2.54 Å and 3 Sr at 3.29 Å, and lies 0.9 Å off the site.", "At a charge of 0 a carrier has a wide orbital, which in so small a cell gains up to 0.12 eV too much by exchange with itself, so it may be bound that much less.", "At a charge of −1 the extra electrons spread widely from each of the search's usual starting structures that settled in PBEsol, whose conduction band lies too low. So four distorted starting structures were relaxed again at a k-point where that band lies 0.13 eV higher. None gave a settled structure with those electrons localised in the gap. A DX centre isn't ruled out.", "The remaining notes are on the crystal's structure and ground state.", "At its size, the gap in r²SCAN is typically 20 to 40% too narrow, by our tests, and can be under half the real one."]}, "run_times": {"this_property": ["Our DFT code, r²SCAN single point (6 atoms, 75 k-points): 5 s on 4 vCPUs (AMD EPYC).", "Our DFT code, HSE06 single point with band energies (6 atoms, 144 k-points, bands at 1 k-point): 20 s on 16 vCPUs (AMD EPYC).", "Our DFT code, r²SCAN single point with band energies (6 atoms, 196 k-points, bands at 4 k-points): 8 s on 4 vCPUs (AMD EPYC).", "Our DFT code, r²SCAN DFPT Γ-point phonons, permittivity and Born charges with their ground state (6 atoms, 405 k-points, further k-points of its own for the field's response): 49 s on 16 vCPUs (AMD EPYC).", "pydefect, finite-size charge corrections, 12 runs: 2 to 3 s each on 4 vCPUs, summing to 29 s.", "Our DFT code, HSE06 single point of the perfect supercell for the step to the valence-band top (48 atoms, 1 k-point): 36 s on 16 vCPUs (Intel Xeon).", "Our DFT code, HSE06 single point with band edges for the step to the valence-band top (6 atoms, 147 k-points): 19 s on 16 vCPUs (Intel Xeon).", "Its runs, timed or not, include those on the perfect crystal, and the semilocal search for the defect's structures."]}}